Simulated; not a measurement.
{"formula": "NbV3Ga2C2", "space_group": "P3m1", "property": "electric field gradients and quadrupole couplings", "method": {"name": "r²SCAN", "program": "dft", "known_error": "In our tests on 74 crystals, 83 quadrupole couplings of various elements lay typically 10% from the measured ones, and within 25% four times in five, though small ones can be far off."}, "notes": ["The gradients are for atoms at rest. Vzz is the tensor's principal value of largest size. A coupling is the size of eQVzz/h, for the isotope's tabulated quadrupole moment Q (Stone, IAEA, INDC(NDS)-0833, 2021). A site's number counts its element's sites in the structure's order."], "structure": {"cell": {"a": 2.98, "c": 12.989}, "sites": [["Nb", "1a", 0, 0, 0], ["V", "1a", 0, 0, 0.3328], ["V", "1b", "1/3", "2/3", 0.4974], ["V", "1b", "1/3", "2/3", 0.8174], ["Ga", "1a", 0, 0, 0.6574], ["Ga", "1b", "1/3", "2/3", 0.1728], ["C", "1c", "2/3", "1/3", 0.415], ["C", "1c", "2/3", "1/3", 0.8975]], "relaxed_in": "r²SCAN", "starting_structure": "a calculated one from the Open Quantum Materials Database"}, "values": {"sites": {"Nb": {"Vzz_1e21_V_per_m2": 5.81, "asymmetry": 0.0, "isotope": "93Nb", "quadrupole_coupling_size_MHz": 44.9, "highest_NQR_line_MHz": 7.49}, "V1": {"Vzz_1e21_V_per_m2": 0.56, "asymmetry": 0.0, "isotope": "51V", "quadrupole_coupling_size_MHz": 0.7, "highest_NQR_line_MHz": 0.15}, "V2": {"Vzz_1e21_V_per_m2": 0.77, "asymmetry": 0.0, "isotope": "51V", "quadrupole_coupling_size_MHz": 0.962, "highest_NQR_line_MHz": 0.206}, "V3": {"Vzz_1e21_V_per_m2": 0.87, "asymmetry": 0.0, "isotope": "51V", "quadrupole_coupling_size_MHz": 1.1, "highest_NQR_line_MHz": 0.235}, "Ga1": {"Vzz_1e21_V_per_m2": -13.1, "asymmetry": 0.0, "Vzz_axis": "along c", "isotope": "69Ga", "quadrupole_coupling_size_MHz": 54.0, "highest_NQR_line_MHz": 27.0}, "Ga2": {"Vzz_1e21_V_per_m2": -13.1, "asymmetry": 0.0, "Vzz_axis": "along c", "isotope": "69Ga", "quadrupole_coupling_size_MHz": 54.3, "highest_NQR_line_MHz": 27.1}, "C1": {"Vzz_1e21_V_per_m2": 0.08, "asymmetry": 0.0}, "C2": {"Vzz_1e21_V_per_m2": 0.24, "asymmetry": 0.0}}}, "ground_state": {"method": "r²SCAN", "program": "dft", "energy_above_hull_meV_per_atom": 26, "magnetic_order": "none"}, "notes_on_the_results": {"notes": ["By Löwdin's projections, Ga1's p orbital along the axis of Vzz holds 1.02 electrons, and the two across it 0.67 each on average; Ga2's p orbital along the axis of Vzz holds 1.00 electrons, and the two across it 0.66 each on average. These counts move charge from anions to cations, so they compare only between sites with like neighbours, and to about 0.03 electron. In our tests such counts followed large changes of a gradient, but not always those of about 10%.", "At Nb, V1, V2, V3, C1 and C2, a coarser mesh of k-points may change the gradient by up to a quarter, or by 0.04 × 10²¹ V/m² where it is small."]}, "run_times": {"this_property": ["r²SCAN single point with electric field gradients (8 atoms, 4,500 k-points): 24 s on 16 vCPUs (AMD EPYC).", "r²SCAN single point with electric field gradients (8 atoms, 1,764 k-points): 59 s on 4 vCPUs (AMD EPYC).", "r²SCAN single point (8 atoms, 1,156 k-points): 34 s on 4 vCPUs (AMD EPYC).", "Together these used 13 vCPU-minutes."]}}